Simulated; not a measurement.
{"formula": "SrPb3", "space_group": "Pm-3m", "property": "electric field gradients and quadrupole couplings", "method": {"name": "r²SCAN", "program": "dft", "known_error": "In our tests on 74 crystals, 83 quadrupole couplings of various elements lay typically 10% from the measured ones, and within 25% four times in five, though small ones can be far off."}, "notes": ["The gradients are for atoms at rest. Vzz is the tensor's principal value of largest size. A coupling is the size of eQVzz/h, for the isotope's tabulated quadrupole moment Q (Stone, IAEA, INDC(NDS)-0833, 2021).", "Spin–orbit coupling is left out, which can move the gradients at and beside Pb. In our tests it moved some heavy elements' by next to nothing, and Bi's in Bi₂Se₃ by over half.", "We haven't compared a gradient at Pb with measurement, so the known error doesn't cover it.", "The remaining notes are on the crystal's structure and ground state.", "A real form can lie above another if it is made at high pressure or temperature. DFT can also misrank two forms, as r²SCAN puts rutile above anatase, and hcp Co above bcc."], "caution": "Some of these results are doubtful; see the notes after them.", "values": {"sites": {"Sr": {"Vzz_1e21_V_per_m2": 0.06, "asymmetry": 0.0, "isotope": "87Sr", "quadrupole_coupling_size_MHz": 0.418, "highest_NQR_line_MHz": 0.07}, "Pb": {"Vzz_1e21_V_per_m2": 29.7, "asymmetry": 0.0, "Vzz_axis": "along ⟨100⟩"}}}, "structure": {"cell": {"a": 5.005}, "sites": [["Sr", "1a", 0, 0, 0], ["Pb", "3c", 0, 0.5, 0.5]], "relaxed_in": "r²SCAN", "starting_structure": "a measured one from the Crystallography Open Database"}, "ground_state": {"method": "r²SCAN", "program": "dft", "energy_above_hull_meV_per_atom": 8, "magnetic_order": "none"}, "notes_on_the_results": {"notes": ["Among the atoms of Pb, Vzz lies along 3 different directions.", "By Löwdin's projections, Pb's p orbital along the axis of Vzz holds 0.67 electrons, and the two across it 0.85 each on average. These counts move charge from anions to cations, so they compare only between sites with like neighbours, and to about 0.03 electron. In our tests an imbalance of under 0.2 electron followed the gradient poorly.", "At Sr, a coarser mesh of k-points may change the gradient by up to a quarter, or by 0.04 × 10²¹ V/m² where it is small.", "The remaining notes are on the crystal's structure and ground state.", "The crystal's relaxation began in space group P4/mmm with 4 atoms in the primitive cell, and ended within 0.03 Å of the higher symmetry of space group Pm-3m.", "The crystal lies 8 meV per atom above another structure of this formula, one built by analogy with a form of SrPb₃, in space group R3m.", "Spin–orbit coupling takes the ground state's density of states at the Fermi level from 0.25 to 0.42 per eV per atom."]}, "run_times": {"this_property": ["r²SCAN single point with electric field gradients (4 atoms, 8,092 k-points): 16 s on 16 vCPUs (AMD EPYC).", "r²SCAN single point with electric field gradients (4 atoms, 3,136 k-points): 21 s on 4 vCPUs (AMD EPYC).", "r²SCAN single point (4 atoms, 1,694 k-points): 18 s on 4 vCPUs (AMD EPYC).", "Together these used 6.9 vCPU-minutes."]}}